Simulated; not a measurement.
{"material": "amorphous Zn₀.₆Si₀.₄O₁.₄ on 4H-SiC", "family": "amorphous insulators on GaN and silicon carbide", "design": {"channel": "4H-SiC", "host": "Zn", "guest": "Si", "share": 0.4, "nitrogen": 0}, "what": "one periodic stack of amorphous Zn₀.₆Si₀.₄O₁.₄ and 4H-SiC(0001), with two interfaces", "formula": "Zn30C120H24O82Si140", "method": "Quenched from the melt with the learned potential PET-MAD, and partly relaxed in r²SCAN with the channel's inner planes held. The barriers use this stack's line-up, HSE06 edges for the channel, and dielectric-dependent PBE0 edges for the vibrating glass. The channel is two mirrored halves, whose backs are capped with hydrogen and face each other across a gap.", "check_against_measurements": {"summary": "Barriers for holes were compared with 18 photoemission values from three groups, mostly of simple oxides on GaN. A change of insulator within one group's values was 0.63 eV off, against 1.03 eV for predicting no change, but among the metal oxides alone it was hardly better than predicting no change. Barriers for electrons failed the same check (1.6 eV off, no better than no change), and oxynitrides, the interface's own dipole and the other properties are unchecked.", "properties": {"barrier for holes": {"bar": "missed, with an error in a change of 0.63 eV, where 0.5 was allowed and predicting no change gives 1.03", "least_change_taken_as_resolved": "0.65 eV"}}, "failed": {"barrier for electrons": "an error in a change of 1.63 eV, against a bar of 0.50 and 1.60 for predicting no change"}}, "known_limit": "Against 12 measured cases on GaN and SiC, ten of this method's conduction edges were within about 0.8 eV, as often high as low. MgO's was about 3 eV too low, and that of an oxide of Al and Ti 1.5 eV too high. So a change in the barrier for electrons between insulators was no better than predicting none.", "caveats": ["By our own rule, a cell is partly crystallised if its cations' strongest Bragg peak is over half a perfect crystal's. Glassy ones have 0.15 to 0.4 of it, and some lie between.", "The hybrid's gaps of these glasses can miss those of real films by about 2 eV either way. Silica's is 9.9 eV against a measured 8.9 (Afanas'ev and Stesmans, 2000), and MgO's barriers on GaN are 2.3 eV for holes and 0.1 for electrons, against a measured 1.2 and 2.8 (Supardan and colleagues, 2019)."], "quench_ps": 14.7, "partly_crystallised": false, "strongest_bragg_peak_of_the_cations": 0.179, "barriers_ev": {"electrons": 0.448, "holes": 2.309}, "r2scan_gap_at_one_k_point_ev": 2.549, "largest_force_left_ev_angstrom": 0.046, "structure_from_learned_potential": {"lattice_angstrom": [[9.228, 5.328, 0.0], [-9.228, 5.328, 0.0], [0.0, 0.0, 46.71]], "sites_fractional": [["Si", 0.0028, 0.504, 0.5875], ["Si", 0.165, 0.8386, 0.5856], ["Si", 0.0013, 0.0032, 0.5847], ["Si", 0.1692, 0.3379, 0.5873], ["Si", 0.3399, 0.679, 0.5897], ["Si", 0.3324, 0.1676, 0.586], ["Si", 0.4979, 0.4997, 0.5891], ["Si", 0.6698, 0.8362, 0.5861], ["Si", 0.5028, 0.0076, 0.5873], ["Si", 0.6702, 0.3341, 0.5869], ["Si", 0.8326, 0.6629, 0.5867], ["Si", 0.8357, 0.1707, 0.5862], ["C", 0.1707, 0.6728, 0.5747], ["C", 0.3342, 0.0024, 0.5731], ["C", 0.1685, 0.17, 0.5725], ["C", 0.3362, 0.5078, 0.5752], ["C", 0.5036, 0.8397, 0.574], ["C", 0.5003, 0.3347, 0.5746], ["C", 0.6653, 0.6655, 0.5742], ["C", 0.8355, 0.003, 0.5727], ["C", 0.6686, 0.1687, 0.5727], ["C", 0.835, 0.5002, 0.5729], ["C", 0.9975, 0.8338, 0.5726], ["C", 0.0023, 0.3371, 0.5735], ["Si", 0.1677, 0.6676, 0.5334], ["Si", 0.3336, 0.0003, 0.5326], ["Si", 0.167, 0.1674, 0.5325], ["Si", 0.3341, 0.5021, 0.5338], ["Si", 0.5001, 0.8342, 0.5333], ["Si", 0.4999, 0.3338, 0.5333], ["Si", 0.6658, 0.6658, 0.5333], ["Si", 0.8337, 0.0005, 0.5325], ["Si", 0.667, 0.167, 0.5327], ["Si", 0.8336, 0.4996, 0.5329], ["Si", 0.9992, 0.833, 0.5324], ["Si", 0.0002, 0.3341, 0.5331], ["C", 0.1667, 0.5, 0.5194], ["C", 0.3333, 0.8333, 0.5194], ["C", 0.1667, 1.0, 0.5194], ["C", 0.3333, 0.3333, 0.5194], ["C", 0.5, 0.6667, 0.5194], ["C", 0.5, 0.1667, 0.5194], ["C", 0.6667, 0.5, 0.5194], ["C", 0.8333, 0.8333, 0.5194], ["C", 0.6667, 1.0, 0.5194], ["C", 0.8333, 0.3333, 0.5194], ["C", 0.0, 0.6667, 0.5194], ["C", 0.0, 0.1667, 0.5194], ["Si", 0.1667, 0.5, 0.4789], ["Si", 0.3333, 0.8333, 0.4789], ["Si", 0.1667, 1.0, 0.4789], ["Si", 0.3333, 0.3333, 0.4789], ["Si", 0.5, 0.6667, 0.4789], ["Si", 0.5, 0.1667, 0.4789], ["Si", 0.6667, 0.5, 0.4789], ["Si", 0.8333, 0.8333, 0.4789], ["Si", 0.6667, 1.0, 0.4789], ["Si", 0.8333, 0.3333, 0.4789], ["Si", 0.0, 0.6667, 0.4789], ["Si", 0.0, 0.1667, 0.4789], ["C", 0.1667, 0.6667, 0.4654], ["C", 0.3333, 0.0, 0.4654], ["C", 0.1667, 0.1667, 0.4654], ["C", 0.3333, 0.5, 0.4654], ["C", 0.5, 0.8333, 0.4654], ["C", 0.5, 0.3333, 0.4654], ["C", 0.6667, 0.6667, 0.4654], ["C", 0.8333, 0.0, 0.4654], ["C", 0.6667, 0.1667, 0.4654], ["C", 0.8333, 0.5, 0.4654], ["C", 0.0, 0.8333, 0.4654], ["C", 0.0, 0.3333, 0.4654], ["Si", 0.1667, 0.6667, 0.425], ["Si", 0.3333, 0.0, 0.425], ["Si", 0.1667, 0.1667, 0.425], ["Si", 0.3333, 0.5, 0.425], ["Si", 0.5, 0.8333, 0.425], ["Si", 0.5, 0.3333, 0.425], ["Si", 0.6667, 0.6667, 0.425], ["Si", 0.8333, 0.0, 0.425], ["Si", 0.6667, 0.1667, 0.425], ["Si", 0.8333, 0.5, 0.425], ["Si", 0.0, 0.8333, 0.425], ["Si", 0.0, 0.3333, 0.425], ["C", 1.0, 0.5, 0.4116], ["C", 0.1667, 0.8333, 0.4116], ["C", 0.0, 0.0, 0.4116], ["C", 0.1667, 0.3333, 0.4116], ["C", 0.3333, 0.6667, 0.4116], ["C", 0.3333, 0.1667, 0.4116], ["C", 0.5, 0.5, 0.4116], ["C", 0.6667, 0.8333, 0.4116], ["C", 0.5, 1.0, 0.4116], ["C", 0.6667, 0.3333, 0.4116], ["C", 0.8333, 0.6667, 0.4116], ["C", 0.8333, 0.1667, 0.4116], ["Si", 1.0, 0.5, 0.3711], ["Si", 0.1667, 0.8333, 0.3711], ["Si", 0.0, 0.0, 0.3711], ["Si", 0.1667, 0.3333, 0.3711], ["Si", 0.3333, 0.6667, 0.3711], ["Si", 0.3333, 0.1667, 0.3711], ["Si", 0.5, 0.5, 0.3711], ["Si", 0.6667, 0.8333, 0.3711], ["Si", 0.5, 1.0, 0.3711], ["Si", 0.6667, 0.3333, 0.3711], ["Si", 0.8333, 0.6667, 0.3711], ["Si", 0.8333, 0.1667, 0.3711], ["C", 0.1667, 0.6667, 0.3576], ["C", 0.3333, 0.0, 0.3576], ["C", 0.1667, 0.1667, 0.3576], ["C", 0.3333, 0.5, 0.3576], ["C", 0.5, 0.8333, 0.3576], ["C", 0.5, 0.3333, 0.3576], ["C", 0.6667, 0.6667, 0.3576], ["C", 0.8333, 0.0, 0.3576], ["C", 0.6667, 0.1667, 0.3576], ["C", 0.8333, 0.5, 0.3576], ["C", 0.0, 0.8333, 0.3576], ["C", 0.0, 0.3333, 0.3576], ["H", 0.1667, 0.6667, 0.3347], ["H", 0.3333, 0.0, 0.3347], ["H", 0.1667, 0.1667, 0.3347], ["H", 0.3333, 0.5, 0.3347], ["H", 0.5, 0.8333, 0.3347], ["H", 0.5, 0.3333, 0.3347], ["H", 0.6667, 0.6667, 0.3347], ["H", 0.8333, 0.0, 0.3347], ["H", 0.6667, 0.1667, 0.3347], ["H", 0.8333, 0.5, 0.3347], ["H", 0.0, 0.8333, 0.3347], ["H", 0.0, 0.3333, 0.3347], ["Si", 0.0002, 0.5027, 0.0007], ["Si", 0.1732, 0.8348, 0.999], ["Si", 0.996, 0.001, 0.9992], ["Si", 0.1644, 0.3342, 0.9982], ["Si", 0.333, 0.6667, 0.002], ["Si", 0.3351, 0.1691, 0.0003], ["Si", 0.4985, 0.4972, 0.0008], ["Si", 0.6664, 0.8358, 0.0007], ["Si", 0.4936, 0.9944, 0.9983], ["Si", 0.6631, 0.3345, 0.0002], ["Si", 0.8352, 0.6682, 0.9994], ["Si", 0.8298, 0.1659, 0.0007], ["C", 0.1664, 0.6673, 0.0144], ["C", 0.3336, 0.0021, 0.0134], ["C", 0.1648, 0.1671, 0.0119], ["C", 0.3317, 0.4981, 0.0132], ["C", 0.5006, 0.8339, 0.0141], ["C", 0.499, 0.334, 0.015], ["C", 0.6664, 0.6674, 0.0125], ["C", 0.8321, 0.0003, 0.0144], ["C", 0.6621, 0.1654, 0.0121], ["C", 0.8319, 0.5005, 0.0132], ["C", 0.0029, 0.8358, 0.0117], ["C", 0.9985, 0.3335, 0.0128], ["Si", 0.1665, 0.667, 0.0543], ["Si", 0.3336, 0.0004, 0.0537], ["Si", 0.1661, 0.1667, 0.0533], ["Si", 0.3327, 0.4991, 0.0539], ["Si", 0.5005, 0.834, 0.0542], ["Si", 0.4998, 0.3333, 0.0545], ["Si", 0.6667, 0.6668, 0.0537], ["Si", 0.8331, 0.9999, 0.0543], ["Si", 0.6652, 0.166, 0.0534], ["Si", 0.833, 0.5002, 0.0538], ["Si", 0.001, 0.8341, 0.0532], ["Si", 0.0, 0.3333, 0.0537], ["C", 0.1667, 0.5, 0.0673], ["C", 0.3333, 0.8333, 0.0673], ["C", 0.1667, 1.0, 0.0673], ["C", 0.3333, 0.3333, 0.0673], ["C", 0.5, 0.6667, 0.0673], ["C", 0.5, 0.1667, 0.0673], ["C", 0.6667, 0.5, 0.0673], ["C", 0.8333, 0.8333, 0.0673], ["C", 0.6667, 1.0, 0.0673], ["C", 0.8333, 0.3333, 0.0673], ["C", 0.0, 0.6667, 0.0673], ["C", 0.0, 0.1667, 0.0673], ["Si", 0.1667, 0.5, 0.1078], ["Si", 0.3333, 0.8333, 0.1078], ["Si", 0.1667, 1.0, 0.1078], ["Si", 0.3333, 0.3333, 0.1078], ["Si", 0.5, 0.6667, 0.1078], ["Si", 0.5, 0.1667, 0.1078], ["Si", 0.6667, 0.5, 0.1078], ["Si", 0.8333, 0.8333, 0.1078], ["Si", 0.6667, 1.0, 0.1078], ["Si", 0.8333, 0.3333, 0.1078], ["Si", 0.0, 0.6667, 0.1078], ["Si", 0.0, 0.1667, 0.1078], ["C", 0.1667, 0.6667, 0.1213], ["C", 0.3333, 0.0, 0.1213], ["C", 0.1667, 0.1667, 0.1213], ["C", 0.3333, 0.5, 0.1213], ["C", 0.5, 0.8333, 0.1213], ["C", 0.5, 0.3333, 0.1213], ["C", 0.6667, 0.6667, 0.1213], ["C", 0.8333, 0.0, 0.1213], ["C", 0.6667, 0.1667, 0.1213], ["C", 0.8333, 0.5, 0.1213], ["C", 0.0, 0.8333, 0.1213], ["C", 0.0, 0.3333, 0.1213], ["Si", 0.1667, 0.6667, 0.1617], ["Si", 0.3333, 0.0, 0.1617], ["Si", 0.1667, 0.1667, 0.1617], ["Si", 0.3333, 0.5, 0.1617], ["Si", 0.5, 0.8333, 0.1617], ["Si", 0.5, 0.3333, 0.1617], ["Si", 0.6667, 0.6667, 0.1617], ["Si", 0.8333, 0.0, 0.1617], ["Si", 0.6667, 0.1667, 0.1617], ["Si", 0.8333, 0.5, 0.1617], ["Si", 0.0, 0.8333, 0.1617], ["Si", 0.0, 0.3333, 0.1617], ["C", 1.0, 0.5, 0.1751], ["C", 0.1667, 0.8333, 0.1751], ["C", 0.0, 0.0, 0.1751], ["C", 0.1667, 0.3333, 0.1751], ["C", 0.3333, 0.6667, 0.1751], ["C", 0.3333, 0.1667, 0.1751], ["C", 0.5, 0.5, 0.1751], ["C", 0.6667, 0.8333, 0.1751], ["C", 0.5, 1.0, 0.1751], ["C", 0.6667, 0.3333, 0.1751], ["C", 0.8333, 0.6667, 0.1751], ["C", 0.8333, 0.1667, 0.1751], ["Si", 1.0, 0.5, 0.2156], ["Si", 0.1667, 0.8333, 0.2156], ["Si", 0.0, 0.0, 0.2156], ["Si", 0.1667, 0.3333, 0.2156], ["Si", 0.3333, 0.6667, 0.2156], ["Si", 0.3333, 0.1667, 0.2156], ["Si", 0.5, 0.5, 0.2156], ["Si", 0.6667, 0.8333, 0.2156], ["Si", 0.5, 1.0, 0.2156], ["Si", 0.6667, 0.3333, 0.2156], ["Si", 0.8333, 0.6667, 0.2156], ["Si", 0.8333, 0.1667, 0.2156], ["C", 0.1667, 0.6667, 0.2291], ["C", 0.3333, 0.0, 0.2291], ["C", 0.1667, 0.1667, 0.2291], ["C", 0.3333, 0.5, 0.2291], ["C", 0.5, 0.8333, 0.2291], ["C", 0.5, 0.3333, 0.2291], ["C", 0.6667, 0.6667, 0.2291], ["C", 0.8333, 0.0, 0.2291], ["C", 0.6667, 0.1667, 0.2291], ["C", 0.8333, 0.5, 0.2291], ["C", 0.0, 0.8333, 0.2291], ["C", 0.0, 0.3333, 0.2291], ["H", 0.1667, 0.6667, 0.252], ["H", 0.3333, 0.0, 0.252], ["H", 0.1667, 0.1667, 0.252], ["H", 0.3333, 0.5, 0.252], ["H", 0.5, 0.8333, 0.252], ["H", 0.5, 0.3333, 0.252], ["H", 0.6667, 0.6667, 0.252], ["H", 0.8333, 0.0, 0.252], ["H", 0.6667, 0.1667, 0.252], ["H", 0.8333, 0.5, 0.252], ["H", 0.0, 0.8333, 0.252], ["H", 0.0, 0.3333, 0.252], ["O", 0.6762, 0.0003, 0.7364], ["Zn", 0.6739, 0.0091, 0.6401], ["Si", 0.4813, 0.4546, 0.6587], ["O", 0.3548, 0.7116, 0.6247], ["Si", 0.3596, 0.5618, 0.7464], ["Si", 0.8369, 0.671, 0.9304], ["O", 0.2491, 0.0691, 0.7539], ["O", 0.7075, 0.302, 0.7453], ["O", 0.1473, 0.3387, 0.8204], ["Si", 0.8212, 0.0063, 0.9511], ["Zn", 0.3196, 0.4481, 0.8388], ["O", 0.2333, 0.4667, 0.7228], ["O", 0.6818, 0.8529, 0.9645], ["O", 0.5072, 0.0224, 0.6223], ["O", 0.0832, 0.6164, 0.8107], ["O", 0.9911, 0.0293, 0.7358], ["O", 0.931, 0.2862, 0.7246], ["Zn", 0.7688, 0.7623, 0.6423], ["O", 0.3384, 0.6748, 0.9673], ["Zn", 0.594, 0.5421, 0.8854], ["Si", 0.499, 0.334, 0.9507], ["O", 0.3705, 0.1366, 0.8614], ["Zn", 0.3092, 0.1454, 0.7897], ["Si", 0.1613, 0.0086, 0.6354], ["O", 0.3566, 0.1937, 0.9654], ["O", 0.4737, 0.1127, 0.6928], ["O", 0.8369, 0.1643, 0.6212], ["Zn", 0.9337, 0.7791, 0.8721], ["Zn", 0.7954, 0.1264, 0.8871], ["O", 0.2469, 0.6347, 0.8554], ["Zn", 0.0239, 0.1391, 0.8268], ["O", 0.7009, 0.78, 0.7198], ["O", 0.724, 0.2489, 0.8784], ["O", 0.0378, 0.4001, 0.9195], ["Si", 0.0264, 0.5385, 0.9323], ["O", 0.5065, 0.2763, 0.7962], ["Zn", 0.0289, 0.0234, 0.9097], ["O", 0.8205, 0.1447, 0.9657], ["O", 0.4687, 0.9606, 0.9642], ["O", 0.8424, 0.6742, 0.9648], ["Si", 0.7153, 0.674, 0.6977], ["O", 0.0181, 0.0082, 0.621], ["Zn", 0.9582, 0.6463, 0.7119], ["Zn", 0.9787, 0.9862, 0.694], ["Si", 0.8836, 0.3722, 0.7481], ["O", 0.466, 0.496, 0.7474], ["O", 0.4965, 0.4802, 0.9654], ["Si", 0.6798, 0.5754, 0.8309], ["O", 0.4896, 0.4894, 0.6244], ["O", 0.3242, 0.3864, 0.6746], ["O", 0.2724, 0.8274, 0.6668], ["O", 0.8357, 0.024, 0.917], ["O", 0.9227, 0.3126, 0.7768], ["O", 0.9078, 0.1115, 0.6781], ["O", 0.953, 0.8171, 0.9145], ["Zn", 0.8194, 0.8266, 0.7876], ["Zn", 0.3416, 0.2647, 0.89], ["O", 0.8478, 0.0289, 0.7978], ["O", 0.9478, 0.569, 0.6755], ["Zn", 0.601, 0.0401, 0.7013], ["O", 0.0945, 0.8574, 0.7191], ["O", 0.5893, 0.6157, 0.6727], ["O", 0.0703, 0.3802, 0.6768], ["Si", 0.3843, 0.7723, 0.6585], ["O", 0.1603, 0.3375, 0.9634], ["Si", 0.6121, 0.8267, 0.7407], ["O", 0.1529, 0.8605, 0.6213], ["O", 0.6671, 0.138, 0.8169], ["O", 0.4428, 0.8089, 0.9209], ["Si", 0.1383, 0.6859, 0.8427], ["Zn", 0.64, 0.2186, 0.7829], ["O", 0.1531, 0.0227, 0.669], ["Zn", 0.5776, 0.215, 0.8482], ["O", 0.5532, 0.3586, 0.667], ["Si", 0.7253, 0.0216, 0.8229], ["O", 0.8839, 0.5471, 0.9201], ["Zn", 0.4813, 0.7088, 0.8024], ["O", 0.6758, 0.6359, 0.9207], ["Si", 0.2387, 0.4641, 0.688], ["Si", 0.2143, 0.0147, 0.8485], ["O", 0.3061, 0.5748, 0.7787], ["Si", 0.9121, 0.2592, 0.6901], ["Zn", 0.8376, 0.4463, 0.8726], ["O", 0.1711, 0.0748, 0.82], ["O", 0.7342, 0.549, 0.7126], ["Zn", 0.108, 0.4556, 0.7957], ["O", 0.8318, 0.6522, 0.6215], ["O", 0.0057, 0.5147, 0.6219], ["O", 0.6366, 0.7868, 0.7727], ["O", 0.6792, 0.8443, 0.621], ["O", 0.1744, 0.3317, 0.6214], ["O", 0.588, 0.8646, 0.8272], ["O", 0.1602, 0.2286, 0.9118], ["Zn", 0.014, 0.2058, 0.6419], ["O", 0.6433, 0.3409, 0.9654], ["O", 0.7823, 0.6263, 0.8022], ["Zn", 0.6319, 0.3306, 0.7047], ["O", 0.9932, 0.84, 0.7721], ["O", 0.4984, 0.3321, 0.9171], ["O", 0.9934, 0.6337, 0.8631], ["O", 0.0011, 0.5096, 0.9662], ["O", 0.1783, 0.6837, 0.9243], ["O", 0.0831, 0.9841, 0.8705], ["Zn", 0.9678, 0.653, 0.7838], ["Zn", 0.8831, 0.1112, 0.7568], ["O", 0.4404, 0.7306, 0.7341], ["O", 0.6675, 0.4357, 0.8484], ["Zn", 0.818, 0.4641, 0.6457], ["O", 0.968, 0.5479, 0.7478], ["O", 0.3208, 0.5127, 0.9205], ["O", 0.8419, 0.0756, 0.8499], ["O", 0.5229, 0.5478, 0.8172], ["O", 0.3134, 0.1437, 0.622], ["O", 0.547, 0.8888, 0.6698], ["O", 0.7411, 0.6979, 0.8562], ["O", 0.2126, 0.8637, 0.8412], ["Zn", 0.5129, 0.1751, 0.6487], ["Si", 0.0857, 0.9523, 0.7463], ["O", 0.9663, 0.0038, 0.964], ["Zn", 0.3108, 0.6597, 0.8938], ["Zn", 0.5292, 0.4495, 0.7798], ["Zn", 0.0938, 0.6801, 0.6489], ["O", 0.7602, 0.2481, 0.6815], ["O", 0.6719, 0.326, 0.6215], ["Zn", 0.2724, 0.9676, 0.6953], ["Zn", 0.5075, 0.6643, 0.937], ["Si", 0.3316, 0.8045, 0.9473], ["O", 0.8566, 0.7921, 0.679], ["Si", 0.1727, 0.3689, 0.9287], ["O", 0.4055, 0.4495, 0.8723], ["O", 0.2013, 0.8309, 0.9648], ["O", 0.3254, 0.6253, 0.6766]]}, "structure_after_r2scan": {"lattice_angstrom": [[9.228, 5.328, 0.0], [-9.228, 5.328, 0.0], [0.0, 0.0, 46.71]], "sites_fractional": [["Si", 0.0023, 0.5025, 0.5872], ["Si", 0.1643, 0.8367, 0.5854], ["Si", 0.0005, 0.0017, 0.5845], ["Si", 0.1681, 0.3362, 0.5872], ["Si", 0.3389, 0.6764, 0.5893], ["Si", 0.3312, 0.1657, 0.5857], ["Si", 0.4968, 0.4974, 0.5887], ["Si", 0.6689, 0.8343, 0.586], ["Si", 0.5018, 0.0056, 0.587], ["Si", 0.6694, 0.3328, 0.5866], ["Si", 0.832, 0.6618, 0.5865], ["Si", 0.8345, 0.1691, 0.5861], ["C", 0.1702, 0.6713, 0.5745], ["C", 0.3334, 0.0009, 0.573], ["C", 0.1676, 0.1686, 0.5725], ["C", 0.3353, 0.5059, 0.5751], ["C", 0.5027, 0.8379, 0.574], ["C", 0.4994, 0.3331, 0.5744], ["C", 0.6645, 0.664, 0.5742], ["C", 0.8346, 0.0015, 0.5727], ["C", 0.6676, 0.1674, 0.5726], ["C", 0.8345, 0.4991, 0.5728], ["C", 0.9969, 0.8325, 0.5725], ["C", 0.0014, 0.3356, 0.5734], ["Si", 0.1677, 0.6674, 0.5334], ["Si", 0.3336, 1.0, 0.5326], ["Si", 0.1669, 0.1672, 0.5325], ["Si", 0.3339, 0.5017, 0.5338], ["Si", 0.5001, 0.8339, 0.5332], ["Si", 0.4997, 0.3334, 0.5333], ["Si", 0.6656, 0.6655, 0.5333], ["Si", 0.8336, 0.0003, 0.5325], ["Si", 0.667, 0.1667, 0.5327], ["Si", 0.8334, 0.4994, 0.5328], ["Si", 0.999, 0.8327, 0.5324], ["Si", 1.0, 0.3337, 0.5331], ["C", 0.1667, 0.5, 0.5194], ["C", 0.3333, 0.8333, 0.5194], ["C", 0.1667, 1.0, 0.5194], ["C", 0.3333, 0.3333, 0.5194], ["C", 0.5, 0.6667, 0.5194], ["C", 0.5, 0.1667, 0.5194], ["C", 0.6667, 0.5, 0.5194], ["C", 0.8333, 0.8333, 0.5194], ["C", 0.6667, 1.0, 0.5194], ["C", 0.8333, 0.3333, 0.5194], ["C", 0.0, 0.6667, 0.5194], ["C", 0.0, 0.1667, 0.5194], ["Si", 0.1667, 0.5, 0.4789], ["Si", 0.3333, 0.8333, 0.4789], ["Si", 0.1667, 1.0, 0.4789], ["Si", 0.3333, 0.3333, 0.4789], ["Si", 0.5, 0.6667, 0.4789], ["Si", 0.5, 0.1667, 0.4789], ["Si", 0.6667, 0.5, 0.4789], ["Si", 0.8333, 0.8333, 0.4789], ["Si", 0.6667, 1.0, 0.4789], ["Si", 0.8333, 0.3333, 0.4789], ["Si", 0.0, 0.6667, 0.4789], ["Si", 0.0, 0.1667, 0.4789], ["C", 0.1667, 0.6667, 0.4654], ["C", 0.3333, 0.0, 0.4654], ["C", 0.1667, 0.1667, 0.4654], ["C", 0.3333, 0.5, 0.4654], ["C", 0.5, 0.8333, 0.4654], ["C", 0.5, 0.3333, 0.4654], ["C", 0.6667, 0.6667, 0.4654], ["C", 0.8333, 0.0, 0.4654], ["C", 0.6667, 0.1667, 0.4654], ["C", 0.8333, 0.5, 0.4654], ["C", 0.0, 0.8333, 0.4654], ["C", 0.0, 0.3333, 0.4654], ["Si", 0.1667, 0.6667, 0.425], ["Si", 0.3333, 0.0, 0.425], ["Si", 0.1667, 0.1667, 0.425], ["Si", 0.3333, 0.5, 0.425], ["Si", 0.5, 0.8333, 0.425], ["Si", 0.5, 0.3333, 0.425], ["Si", 0.6667, 0.6667, 0.425], ["Si", 0.8333, 0.0, 0.425], ["Si", 0.6667, 0.1667, 0.425], ["Si", 0.8333, 0.5, 0.425], ["Si", 0.0, 0.8333, 0.425], ["Si", 0.0, 0.3333, 0.425], ["C", 1.0, 0.5, 0.4116], ["C", 0.1667, 0.8333, 0.4116], ["C", 0.0, 0.0, 0.4116], ["C", 0.1667, 0.3333, 0.4116], ["C", 0.3333, 0.6667, 0.4116], ["C", 0.3333, 0.1667, 0.4116], ["C", 0.5, 0.5, 0.4116], ["C", 0.6667, 0.8333, 0.4116], ["C", 0.5, 1.0, 0.4116], ["C", 0.6667, 0.3333, 0.4116], ["C", 0.8333, 0.6667, 0.4116], ["C", 0.8333, 0.1667, 0.4116], ["Si", 1.0, 0.5, 0.3711], ["Si", 0.1667, 0.8333, 0.3711], ["Si", 0.0, 0.0, 0.3711], ["Si", 0.1667, 0.3333, 0.3711], ["Si", 0.3333, 0.6667, 0.3711], ["Si", 0.3333, 0.1667, 0.3711], ["Si", 0.5, 0.5, 0.3711], ["Si", 0.6667, 0.8333, 0.3711], ["Si", 0.5, 1.0, 0.3711], ["Si", 0.6667, 0.3333, 0.3711], ["Si", 0.8333, 0.6667, 0.3711], ["Si", 0.8333, 0.1667, 0.3711], ["C", 0.1667, 0.6667, 0.3576], ["C", 0.3333, 0.0, 0.3576], ["C", 0.1667, 0.1667, 0.3576], ["C", 0.3333, 0.5, 0.3576], ["C", 0.5, 0.8333, 0.3576], ["C", 0.5, 0.3333, 0.3576], ["C", 0.6667, 0.6667, 0.3576], ["C", 0.8333, 0.0, 0.3576], ["C", 0.6667, 0.1667, 0.3576], ["C", 0.8333, 0.5, 0.3576], ["C", 0.0, 0.8333, 0.3576], ["C", 0.0, 0.3333, 0.3576], ["H", 0.1667, 0.6667, 0.3347], ["H", 0.3333, 0.0, 0.3347], ["H", 0.1667, 0.1667, 0.3347], ["H", 0.3333, 0.5, 0.3347], ["H", 0.5, 0.8333, 0.3347], ["H", 0.5, 0.3333, 0.3347], ["H", 0.6667, 0.6667, 0.3347], ["H", 0.8333, 0.0, 0.3347], ["H", 0.6667, 0.1667, 0.3347], ["H", 0.8333, 0.5, 0.3347], ["H", 0.0, 0.8333, 0.3347], ["H", 0.0, 0.3333, 0.3347], ["Si", 0.9996, 0.5, 0.0006], ["Si", 0.1722, 0.8323, 0.999], ["Si", 0.9958, 0.9987, 0.9994], ["Si", 0.1648, 0.3327, 0.998], ["Si", 0.3327, 0.6644, 0.0021], ["Si", 0.3344, 0.1666, 0.0004], ["Si", 0.498, 0.4952, 0.0011], ["Si", 0.6657, 0.8333, 0.0011], ["Si", 0.4931, 0.9924, 0.9984], ["Si", 0.6635, 0.3328, 0.0004], ["Si", 0.8346, 0.6658, 0.9999], ["Si", 0.8298, 0.164, 0.0005], ["C", 0.1659, 0.6649, 0.0142], ["C", 0.3329, 0.0001, 0.0134], ["C", 0.1647, 0.1655, 0.0118], ["C", 0.3315, 0.4965, 0.0132], ["C", 0.5, 0.832, 0.0142], ["C", 0.4988, 0.3319, 0.015], ["C", 0.666, 0.6654, 0.0127], ["C", 0.8319, 0.9987, 0.0144], ["C", 0.6624, 0.1637, 0.0119], ["C", 0.8321, 0.4987, 0.0134], ["C", 0.0025, 0.834, 0.0118], ["C", 0.9985, 0.3314, 0.0126], ["Si", 0.1663, 0.6666, 0.0541], ["Si", 0.3334, 0.0001, 0.0536], ["Si", 0.1661, 0.1663, 0.0532], ["Si", 0.3325, 0.4987, 0.0539], ["Si", 0.5003, 0.8337, 0.0542], ["Si", 0.4998, 0.3329, 0.0545], ["Si", 0.6664, 0.6664, 0.0538], ["Si", 0.833, 0.9997, 0.0543], ["Si", 0.6652, 0.1656, 0.0533], ["Si", 0.8329, 0.4997, 0.0538], ["Si", 0.0012, 0.8339, 0.0532], ["Si", 1.0, 0.3328, 0.0535], ["C", 0.1667, 0.5, 0.0673], ["C", 0.3333, 0.8333, 0.0673], ["C", 0.1667, 1.0, 0.0673], ["C", 0.3333, 0.3333, 0.0673], ["C", 0.5, 0.6667, 0.0673], ["C", 0.5, 0.1667, 0.0673], ["C", 0.6667, 0.5, 0.0673], ["C", 0.8333, 0.8333, 0.0673], ["C", 0.6667, 1.0, 0.0673], ["C", 0.8333, 0.3333, 0.0673], ["C", 0.0, 0.6667, 0.0673], ["C", 0.0, 0.1667, 0.0673], ["Si", 0.1667, 0.5, 0.1078], ["Si", 0.3333, 0.8333, 0.1078], ["Si", 0.1667, 1.0, 0.1078], ["Si", 0.3333, 0.3333, 0.1078], ["Si", 0.5, 0.6667, 0.1078], ["Si", 0.5, 0.1667, 0.1078], ["Si", 0.6667, 0.5, 0.1078], ["Si", 0.8333, 0.8333, 0.1078], ["Si", 0.6667, 1.0, 0.1078], ["Si", 0.8333, 0.3333, 0.1078], ["Si", 0.0, 0.6667, 0.1078], ["Si", 0.0, 0.1667, 0.1078], ["C", 0.1667, 0.6667, 0.1213], ["C", 0.3333, 0.0, 0.1213], ["C", 0.1667, 0.1667, 0.1213], ["C", 0.3333, 0.5, 0.1213], ["C", 0.5, 0.8333, 0.1213], ["C", 0.5, 0.3333, 0.1213], ["C", 0.6667, 0.6667, 0.1213], ["C", 0.8333, 0.0, 0.1213], ["C", 0.6667, 0.1667, 0.1213], ["C", 0.8333, 0.5, 0.1213], ["C", 0.0, 0.8333, 0.1213], ["C", 0.0, 0.3333, 0.1213], ["Si", 0.1667, 0.6667, 0.1617], ["Si", 0.3333, 0.0, 0.1617], ["Si", 0.1667, 0.1667, 0.1617], ["Si", 0.3333, 0.5, 0.1617], ["Si", 0.5, 0.8333, 0.1617], ["Si", 0.5, 0.3333, 0.1617], ["Si", 0.6667, 0.6667, 0.1617], ["Si", 0.8333, 0.0, 0.1617], ["Si", 0.6667, 0.1667, 0.1617], ["Si", 0.8333, 0.5, 0.1617], ["Si", 0.0, 0.8333, 0.1617], ["Si", 0.0, 0.3333, 0.1617], ["C", 1.0, 0.5, 0.1751], ["C", 0.1667, 0.8333, 0.1751], ["C", 0.0, 0.0, 0.1751], ["C", 0.1667, 0.3333, 0.1751], ["C", 0.3333, 0.6667, 0.1751], ["C", 0.3333, 0.1667, 0.1751], ["C", 0.5, 0.5, 0.1751], ["C", 0.6667, 0.8333, 0.1751], ["C", 0.5, 1.0, 0.1751], ["C", 0.6667, 0.3333, 0.1751], ["C", 0.8333, 0.6667, 0.1751], ["C", 0.8333, 0.1667, 0.1751], ["Si", 1.0, 0.5, 0.2156], ["Si", 0.1667, 0.8333, 0.2156], ["Si", 0.0, 0.0, 0.2156], ["Si", 0.1667, 0.3333, 0.2156], ["Si", 0.3333, 0.6667, 0.2156], ["Si", 0.3333, 0.1667, 0.2156], ["Si", 0.5, 0.5, 0.2156], ["Si", 0.6667, 0.8333, 0.2156], ["Si", 0.5, 1.0, 0.2156], ["Si", 0.6667, 0.3333, 0.2156], ["Si", 0.8333, 0.6667, 0.2156], ["Si", 0.8333, 0.1667, 0.2156], ["C", 0.1667, 0.6667, 0.2291], ["C", 0.3333, 0.0, 0.2291], ["C", 0.1667, 0.1667, 0.2291], ["C", 0.3333, 0.5, 0.2291], ["C", 0.5, 0.8333, 0.2291], ["C", 0.5, 0.3333, 0.2291], ["C", 0.6667, 0.6667, 0.2291], ["C", 0.8333, 0.0, 0.2291], ["C", 0.6667, 0.1667, 0.2291], ["C", 0.8333, 0.5, 0.2291], ["C", 0.0, 0.8333, 0.2291], ["C", 0.0, 0.3333, 0.2291], ["H", 0.1667, 0.6667, 0.252], ["H", 0.3333, 0.0, 0.252], ["H", 0.1667, 0.1667, 0.252], ["H", 0.3333, 0.5, 0.252], ["H", 0.5, 0.8333, 0.252], ["H", 0.5, 0.3333, 0.252], ["H", 0.6667, 0.6667, 0.252], ["H", 0.8333, 0.0, 0.252], ["H", 0.6667, 0.1667, 0.252], ["H", 0.8333, 0.5, 0.252], ["H", 0.0, 0.8333, 0.252], ["H", 0.0, 0.3333, 0.252], ["O", 0.6733, 0.9868, 0.7365], ["Zn", 0.6717, 0.0049, 0.6399], ["Si", 0.4748, 0.4456, 0.6582], ["O", 0.3538, 0.7068, 0.6245], ["Si", 0.356, 0.5489, 0.7461], ["Si", 0.832, 0.6612, 0.9312], ["O", 0.2439, 0.0541, 0.7525], ["O", 0.7046, 0.2881, 0.7463], ["O", 0.1489, 0.3164, 0.8185], ["Si", 0.8201, 0.0006, 0.9515], ["Zn", 0.3235, 0.411, 0.8363], ["O", 0.2286, 0.4574, 0.7226], ["O", 0.6795, 0.8489, 0.9647], ["O", 0.5057, 0.0188, 0.6222], ["O", 0.0792, 0.5967, 0.8106], ["O", 0.9863, 0.0157, 0.7352], ["O", 0.9263, 0.2723, 0.7246], ["Zn", 0.7624, 0.7545, 0.6421], ["O", 0.3388, 0.6708, 0.9671], ["Zn", 0.5746, 0.5239, 0.8894], ["Si", 0.4986, 0.3307, 0.9514], ["O", 0.3634, 0.1088, 0.8625], ["Zn", 0.294, 0.1141, 0.7895], ["Si", 0.1595, 0.0051, 0.6351], ["O", 0.3567, 0.1891, 0.9654], ["O", 0.4713, 0.1039, 0.6939], ["O", 0.8346, 0.1618, 0.6212], ["Zn", 0.9252, 0.7554, 0.8734], ["Zn", 0.7879, 0.1088, 0.8876], ["O", 0.2434, 0.6207, 0.8557], ["Zn", 0.0178, 0.1206, 0.8269], ["O", 0.6965, 0.765, 0.72], ["O", 0.7166, 0.2293, 0.8781], ["O", 0.0391, 0.3947, 0.9192], ["Si", 0.0227, 0.5307, 0.9323], ["O", 0.4915, 0.2464, 0.794], ["Zn", 0.0238, 0.0117, 0.9099], ["O", 0.8206, 0.1405, 0.9654], ["O", 0.4671, 0.9568, 0.9642], ["O", 0.8417, 0.6699, 0.9654], ["Si", 0.7111, 0.661, 0.6974], ["O", 0.0173, 0.0068, 0.6209], ["Zn", 0.954, 0.6313, 0.7119], ["Zn", 0.9739, 0.9762, 0.693], ["Si", 0.8801, 0.3575, 0.7486], ["O", 0.461, 0.4813, 0.7464], ["O", 0.4942, 0.4757, 0.9656], ["Si", 0.6795, 0.5481, 0.8306], ["O", 0.4876, 0.4851, 0.6241], ["O", 0.3175, 0.3791, 0.674], ["O", 0.2723, 0.8232, 0.6663], ["O", 0.8326, 0.0125, 0.9172], ["O", 0.9212, 0.2966, 0.7769], ["O", 0.9057, 0.1036, 0.6774], ["O", 0.9479, 0.8062, 0.9149], ["Zn", 0.8175, 0.8116, 0.7882], ["Zn", 0.3353, 0.2366, 0.8913], ["O", 0.845, 0.0125, 0.798], ["O", 0.9467, 0.5619, 0.6749], ["Zn", 0.597, 0.0289, 0.7016], ["O", 0.089, 0.8433, 0.718], ["O", 0.5841, 0.6047, 0.6727], ["O", 0.0649, 0.3735, 0.6769], ["Si", 0.3827, 0.766, 0.6582], ["O", 0.1647, 0.3368, 0.963], ["Si", 0.6096, 0.8132, 0.741], ["O", 0.1518, 0.858, 0.6211], ["O", 0.6549, 0.109, 0.8164], ["O", 0.4382, 0.8044, 0.9208], ["Si", 0.1322, 0.6661, 0.8426], ["Zn", 0.6354, 0.1996, 0.7832], ["O", 0.1501, 0.0157, 0.6688], ["Zn", 0.5678, 0.1884, 0.8482], ["O", 0.5419, 0.3458, 0.6667], ["Si", 0.7211, 0.0004, 0.8231], ["O", 0.8791, 0.5384, 0.9207], ["Zn", 0.4824, 0.6868, 0.8027], ["O", 0.6714, 0.6311, 0.9222], ["Si", 0.2336, 0.4571, 0.6877], ["Si", 0.2061, 0.9926, 0.849], ["O", 0.3053, 0.5585, 0.7789], ["Si", 0.9082, 0.2492, 0.69], ["Zn", 0.8309, 0.4228, 0.8689], ["O", 0.165, 0.0556, 0.8208], ["O", 0.7293, 0.5345, 0.7119], ["Zn", 0.1073, 0.4387, 0.7959], ["O", 0.8306, 0.6495, 0.6213], ["O", 0.0061, 0.5129, 0.6217], ["O", 0.635, 0.7731, 0.7728], ["O", 0.6775, 0.8409, 0.621], ["O", 0.1727, 0.3305, 0.6213], ["O", 0.591, 0.8395, 0.8281], ["O", 0.1575, 0.2184, 0.9119], ["Zn", 0.0117, 0.1997, 0.6411], ["O", 0.6437, 0.3386, 0.9655], ["O", 0.797, 0.6309, 0.8049], ["Zn", 0.6237, 0.3166, 0.7042], ["O", 0.9904, 0.8258, 0.7711], ["O", 0.4969, 0.3278, 0.9177], ["O", 0.9875, 0.6125, 0.863], ["O", 0.9997, 0.503, 0.9661], ["O", 0.1744, 0.677, 0.9244], ["O", 0.0749, 0.9627, 0.8709], ["Zn", 0.9673, 0.6408, 0.7839], ["Zn", 0.8791, 0.0958, 0.7566], ["O", 0.4375, 0.7183, 0.7345], ["O", 0.6778, 0.401, 0.8403], ["Zn", 0.8203, 0.4644, 0.6444], ["O", 0.9643, 0.5334, 0.748], ["O", 0.3238, 0.505, 0.9185], ["O", 0.8379, 0.0607, 0.8501], ["O", 0.5249, 0.5227, 0.8157], ["O", 0.3109, 0.1408, 0.6219], ["O", 0.5455, 0.8816, 0.6697], ["O", 0.7262, 0.6493, 0.8595], ["O", 0.2027, 0.8429, 0.8405], ["Zn", 0.5116, 0.1708, 0.6476], ["Si", 0.0799, 0.9372, 0.7452], ["O", 0.9654, 0.9989, 0.9641], ["Zn", 0.3046, 0.6552, 0.894], ["Zn", 0.507, 0.4143, 0.7781], ["Zn", 0.094, 0.6762, 0.6487], ["O", 0.7548, 0.2359, 0.682], ["O", 0.6712, 0.3243, 0.6213], ["Zn", 0.2697, 0.9605, 0.695], ["Zn", 0.503, 0.6613, 0.9384], ["Si", 0.3299, 0.8012, 0.9476], ["O", 0.8512, 0.7807, 0.6789], ["Si", 0.1741, 0.3631, 0.9282], ["O", 0.4072, 0.4102, 0.8696], ["O", 0.1998, 0.8268, 0.9648], ["O", 0.3207, 0.6191, 0.6766]]}, "definitions": "The barrier for holes is the channel's valence edge less the insulator's, and that for electrons is the insulator's conduction edge less the channel's. By our own rule, the glass's valence edge passes over one filled level for every 20 anions, which in oxides usually puts it 0.2 to 0.7 eV under the highest, and with nitrogen can put it further. Its conduction edge passes over up to as many empty levels that are spread over fewer than ten atoms.", "run_times": ["r²SCAN and HSE06 on the channel's crystal (8 atoms): 8 s on 16 vCPUs (Intel Xeon).", "melt, quench and vibrations of the glass with PET-MAD, 6 runs (127 atoms): 2,845 to 3,026 s each on 4 vCPUs (AMD EPYC).", "r²SCAN relaxation of the glass in the DFT code, 6 runs (127 atoms): 466 to 552 s each on 16 vCPUs (AMD EPYC, Intel Xeon).", "levels of the glass in the DFT code, once with HSE06 and twice with dielectric-dependent PBE0, 6 runs (127 atoms): 373 to 699 s each on 16 vCPUs (AMD EPYC).", "melt and quench of the insulator on the channel with PET-MAD, 10 runs (300 atoms): 920 to 1,855 s each on 16 vCPUs (AMD EPYC, Intel Xeon).", "r²SCAN relaxation of the stack in the DFT code, 10 runs (396 atoms): 322 to 882 s each on 16 vCPUs (Intel Xeon)."]}